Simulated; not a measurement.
{"series": "Ions by the loss of NMe3 from MH2(NMe3), in the gas", "what_changes": "the central atom, M", "about": "These values are gathered from the members' own records, and the series may have further members that aren't given here. A pair of members is compared in the methods that have both. The methods disagree on it if two put it in opposite orders, each by more than any stated margin, and it's otherwise too close to tell if one is within that margin. Signs are counted likewise. A percentage is null where the mean size is within the margin. Agreement between methods doesn't show that they're right.", "quantities": [{"quantity": "the threshold at 0 K of dissociative ionisation, in eV", "methods_and_checks": ["A threshold is the least energy that an electron has to bring for the parts at rest, with no barrier or resonance calculated, and a negative one means that the step gives out energy. Single points in PySCF, in a triple-zeta basis with diffuse functions (quadruple zeta for CCSD(T)), on ωB97X-D3(BJ) structures, with a shared spin–orbit shift and, unless the value is vertical, zero-point energy. A member may never have been made. Each ion has the lowest form that any start reached. Other isomers weren't searched for, and may lie lower. The check that follows covers only the members that are marked as within it. On 16 measured thresholds of dissociative ionisation (of halomethanes, three hydrides and three carbonyls), ωB97M-V is off by a mean of 0.25 eV (2.1%), which passes the limit of 3% that was set beforehand, as do its trends."], "members": [{"member": "e⁻ + BH2(NMe3) → BH2⁺ + NMe3 + 2 e⁻", "ωB97M-V": 9.81, "PBE0-D3(BJ)": 10.17, "r²SCAN-D4": 10.29, "B2GP-PLYP-D3(BJ)": 9.83, "CCSD(T)": 9.93}, {"member": "e⁻ + AlH2(NMe3) → AlH2⁺ + NMe3 + 2 e⁻", "ωB97M-V": 8.1, "PBE0-D3(BJ)": 8.41, "r²SCAN-D4": 8.51, "B2GP-PLYP-D3(BJ)": 8.25, "CCSD(T)": 8.35}, {"member": "e⁻ + GaH2(NMe3) → GaH2⁺ + NMe3 + 2 e⁻", "ωB97M-V": 7.85, "PBE0-D3(BJ)": 7.95, "r²SCAN-D4": 8.14, "B2GP-PLYP-D3(BJ)": 7.93, "CCSD(T)": 8.01}, {"member": "e⁻ + InH2(NMe3) → InH2⁺ + NMe3 + 2 e⁻", "ωB97M-V": 7.43, "PBE0-D3(BJ)": 7.45, "r²SCAN-D4": 7.59, "B2GP-PLYP-D3(BJ)": 7.48, "CCSD(T)": 7.52}, {"member": "e⁻ + SiH2(NMe3) → SiH2⁺ + NMe3 + 2 e⁻", "ωB97M-V": 10.41, "PBE0-D3(BJ)": 10.39, "r²SCAN-D4": 10.36, "B2GP-PLYP-D3(BJ)": 10.31, "CCSD(T)": 10.52}, {"member": "e⁻ + GeH2(NMe3) → GeH2⁺ (as loosely held pieces) + NMe3 + 2 e⁻", "note": "GeH2⁺ has 2 stretched or broken Ge–H bonds (2.19 Å) and 1 new H–H contact at a bonding distance (0.77 Å). Without the long bonds, its pieces are Ge (Hirshfeld charge +0.82) and H2 (Hirshfeld charge +0.18). So this value isn't comparable with an intact ion's.", "ωB97M-V": 9.89, "PBE0-D3(BJ)": 10.01, "r²SCAN-D4": 10.18, "B2GP-PLYP-D3(BJ)": 10.01, "CCSD(T)": 10.13}, {"member": "e⁻ + SnH2(NMe3) → SnH2⁺ (as loosely held pieces) + NMe3 + 2 e⁻", "note": "SnH2⁺ has 2 stretched or broken Sn–H bonds (2.47 Å) and 1 new H–H contact at a bonding distance (0.76 Å). Without the long bonds, its pieces are Sn (Hirshfeld charge +0.86) and H2 (Hirshfeld charge +0.14). So this value isn't comparable with an intact ion's.", "ωB97M-V": 8.74, "PBE0-D3(BJ)": 8.79, "r²SCAN-D4": 8.9, "B2GP-PLYP-D3(BJ)": 8.73, "CCSD(T)": 8.84}], "agreement": {"margin": 0.05, "all methods": {"on_each_member's_sign": {"agree": 7, "disagree": 0}, "on_each_pair's_order": {"agree": 20, "disagree": 1}}, "PBE0-D3(BJ) against ωB97M-V": {"on_each_member's_sign": {"agree": 7, "disagree": 0}, "on_each_pair's_order": {"agree": 20, "disagree": 1}, "mean_difference": 0.134, "mean_absolute_difference_as_percent_of_the_mean_size": 1.6, "mean_absolute_difference_in_changes_between_members_as_percent_of_their_mean_size": 12.2}, "r²SCAN-D4 against ωB97M-V": {"on_each_member's_sign": {"agree": 7, "disagree": 0}, "on_each_pair's_order": {"agree": 20, "disagree": 1}, "mean_difference": 0.249, "mean_absolute_difference_as_percent_of_the_mean_size": 3.0, "mean_absolute_difference_in_changes_between_members_as_percent_of_their_mean_size": 15.1}, "B2GP-PLYP-D3(BJ) against ωB97M-V": {"on_each_member's_sign": {"agree": 7, "disagree": 0}, "on_each_pair's_order": {"agree": 21, "disagree": 0}, "mean_difference": 0.0443, "mean_absolute_difference_as_percent_of_the_mean_size": 0.9, "mean_absolute_difference_in_changes_between_members_as_percent_of_their_mean_size": 7.3}, "CCSD(T) against ωB97M-V": {"on_each_member's_sign": {"agree": 7, "disagree": 0}, "on_each_pair's_order": {"agree": 21, "disagree": 0}, "mean_difference": 0.153, "mean_absolute_difference_as_percent_of_the_mean_size": 1.7, "mean_absolute_difference_in_changes_between_members_as_percent_of_their_mean_size": 5.5}}}, {"quantity": "the threshold at 0 K of dissociative attachment, with the electron on what remains, in eV", "methods_and_checks": ["A threshold is the least energy that an electron has to bring for the parts at rest, with no barrier or resonance calculated, and a negative one means that the step gives out energy. Single points in PySCF, in a triple-zeta basis with diffuse functions (quadruple zeta for CCSD(T)), on ωB97X-D3(BJ) structures, with a shared spin–orbit shift and, unless the value is vertical, zero-point energy. A member may never have been made. Each ion has the lowest form that any start reached. Other isomers weren't searched for, and may lie lower. Thresholds of attachment aren't checked against measurements."], "members": [{"member": "e⁻ + BH2(NMe3) → BH2⁻ + NMe3", "note": "The singlet of BH2⁻ lies too close to its triplet to be sure of its spin.", "ωB97M-V": 1.39, "PBE0-D3(BJ)": 1.34, "r²SCAN-D4": 1.26, "B2GP-PLYP-D3(BJ)": 1.47, "CCSD(T)": 1.46}, {"member": "e⁻ + AlH2(NMe3) → AlH2⁻ + NMe3", "ωB97M-V": 0.02, "PBE0-D3(BJ)": 0.2, "r²SCAN-D4": 0.3, "B2GP-PLYP-D3(BJ)": 0.26, "CCSD(T)": 0.13}, {"member": "e⁻ + GaH2(NMe3) → GaH2⁻ + NMe3", "ωB97M-V": -0.29, "PBE0-D3(BJ)": -0.21, "r²SCAN-D4": -0.12, "B2GP-PLYP-D3(BJ)": -0.09, "CCSD(T)": -0.18}, {"member": "e⁻ + InH2(NMe3) → InH2⁻ + NMe3", "ωB97M-V": -0.59, "PBE0-D3(BJ)": -0.57, "r²SCAN-D4": -0.51, "B2GP-PLYP-D3(BJ)": -0.49, "CCSD(T)": -0.57}, {"member": "e⁻ + SiH2(NMe3) → SiH2⁻ + NMe3", "ωB97M-V": 0.39, "PBE0-D3(BJ)": 0.22, "r²SCAN-D4": 0.11, "B2GP-PLYP-D3(BJ)": 0.39, "CCSD(T)": 0.35}, {"member": "e⁻ + GeH2(NMe3) → GeH2⁻ + NMe3", "ωB97M-V": 0.14, "PBE0-D3(BJ)": 0.05, "r²SCAN-D4": -0.01, "B2GP-PLYP-D3(BJ)": 0.24, "CCSD(T)": 0.17}, {"member": "e⁻ + SnH2(NMe3) → SnH2⁻ + NMe3", "ωB97M-V": -0.11, "PBE0-D3(BJ)": -0.2, "r²SCAN-D4": -0.26, "B2GP-PLYP-D3(BJ)": -0.01, "CCSD(T)": -0.08}], "agreement": {"margin": 0.05, "all methods": {"on_each_member's_sign": {"agree": 4, "disagree": 0, "too_close_to_tell": 3}, "on_each_pair's_order": {"agree": 18, "disagree": 3}}, "PBE0-D3(BJ) against ωB97M-V": {"on_each_member's_sign": {"agree": 5, "disagree": 0, "too_close_to_tell": 2}, "on_each_pair's_order": {"agree": 18, "disagree": 1, "too_close_to_tell": 2}, "mean_difference": -0.0171, "mean_absolute_difference_as_percent_of_the_mean_size": 23.2, "mean_absolute_difference_in_changes_between_members_as_percent_of_their_mean_size": 19.9}, "r²SCAN-D4 against ωB97M-V": {"on_each_member's_sign": {"agree": 5, "disagree": 0, "too_close_to_tell": 2}, "on_each_pair's_order": {"agree": 18, "disagree": 3}, "mean_difference": -0.0257, "mean_absolute_difference_as_percent_of_the_mean_size": 42.3, "mean_absolute_difference_in_changes_between_members_as_percent_of_their_mean_size": 33.8}, "B2GP-PLYP-D3(BJ) against ωB97M-V": {"on_each_member's_sign": {"agree": 5, "disagree": 0, "too_close_to_tell": 2}, "on_each_pair's_order": {"agree": 20, "disagree": 0, "too_close_to_tell": 1}, "mean_difference": 0.117, "mean_absolute_difference_as_percent_of_the_mean_size": 28.0, "mean_absolute_difference_in_changes_between_members_as_percent_of_their_mean_size": 12.7}, "CCSD(T) against ωB97M-V": {"on_each_member's_sign": {"agree": 6, "disagree": 0, "too_close_to_tell": 1}, "on_each_pair's_order": {"agree": 20, "disagree": 0, "too_close_to_tell": 1}, "mean_difference": 0.0471, "mean_absolute_difference_as_percent_of_the_mean_size": 14.0, "mean_absolute_difference_in_changes_between_members_as_percent_of_their_mean_size": 8.9}}}]}